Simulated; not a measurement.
{"film": "amorphous InGaZnO₄ (cooled at 3 K/ps)", "defect": "one added H", "method": "Plane-wave PAW DFT in VASP 6.6.1, with the potentials In_d, Ga_d_GW, Zn, O and H, at 450 eV, in a periodic amorphous cell of about 72 metal atoms, made self-consistent at the one k-point (¼, ¼, ¼). Each run begins with a rough one in PBEsol, which in a charged cell gives a BRMIX warning, as it starts from neutral atoms. Every run is a single point at a structure that r²SCAN relaxed in our DFT code, in a cell that a learned potential had quenched. A defect's structure is a minimum from a search about one site. It needn't be the lowest there, nor its charge the stable one. The cell has one defect for about 100 O, and a uniform background cancels any charge. Its O are matched to the perfect film's by the least movement, which also names any vacant site, and a distance from the defect is from the nearest of that site and its H. r²SCAN and LAK are meta-GGAs, and HSE06 is a screened hybrid. A shift is a core electron's binding energy, as XPS sees it, less its element's mean in the perfect cell. An initial-state shift has no hole, and is that of the depth of r²SCAN's 1s level, for the metals too. A shift with the hole comes from the cost in total energy of taking an electron from one atom's O 1s, In 3d, Ga 2p or Zn 2p shell and out of the cell, while the valence electrons relax, without spin, and the atoms and the other core electrons are held. That cost less the 1s level's depth is set against its mean over eight O, or two atoms of that metal, drawn at random from the perfect cell, and the difference is added to the initial-state shift. A defect's cell is aligned with the perfect one on the levels of the half of the atoms that lie furthest from the defect. The atoms described are any hydroxyl's O, the nearest metal to any H on metal and, where electrons are trapped, the nearby metal or pair of metals whose spheres gain most s electrons in r²SCAN. Beside an H, those must also match the metals that hold the electrons in our DFT code. If that leaves no O or no metal, the most changed one is added, which is that within 4 Å whose 1s level the defect moves most, up or down. In, Ga and Zn count as bonded to O within 2.65, 2.35 and 2.5 Å, and to H within 2.45, 2.2 and 2.25, and H to O within 1.3.", "film's_making": "The film is modelled by 8 cubic, periodic and stoichiometric cells of 168 atoms, with no surface and no hydrogen of their own. A learned potential cooled each from a melt, at 3 K/ps from 1,900 to 700 K, at no pressure. r²SCAN relaxed the cells to zero pressure, though a cube keeps a shear stress of about 1 GPa, and aged them: it put a vacancy (neutral, and +2) or a proton at each O, or a hydride beside each metal atom, relaxed, undid that and relaxed again, and kept any form that was over 0.04 eV lower with no O–O or metal–metal bond. A wider search can still find lower ones. A sputtered or ALD film isn't made so, and its structure may differ.", "known_errors": "An initial-state shift can have the wrong sign beside a defect: in our first 450 or so defects, r²SCAN's hole added 0.4 to 1.0 eV at a hydroxyl, and took 0.3 to 1.0 eV from a metal with trapped electrons, 0.2 ± 0.1 from a hydride's metal and 0.1 ± 0.2 from an O beside a vacancy. Beside a charged defect that was alone, with no free carriers, the shifts would be roughly 0.2 eV higher for each positive charge and lower for each negative one, which can be 100% of them, and that isn't added. The few drawn atoms leave the zero of the shifts with a hole unsure by about 0.04 eV, or 8% of a shift of 0.5 eV. In five defects' cells, a cutoff of 600 eV or four k-points moved r²SCAN's shifts by at most 0.01 eV, or 2% of their mean size. Between gases, such shifts were within about 5% of those of PySCF with all electrons, though each metal had only two or three gases. No larger cell was tried, and no second code has repeated a film.", "lab_check": "Against hydroxyls' measured O 1s shifts in eight crystalline hydroxides and oxyhydroxides, r²SCAN's were 14% (0.16 eV) off on average, mostly too small, which passes our bar of 25%. LAK's and HSE06's were 12% off. In amorphous InGaZnO₄, ZnGa₂O₄ and ZnAl₂O₄, seven separations of O 1s from a metal's line, less the same in that metal's own oxide, were 92% (0.23 eV) off in r²SCAN, which misses that bar, though the sources themselves scatter by 0.1 to 0.3 eV. The shifts of metal–metal bonds in GaSe and InSe had the right sign and were 33% too small, but are too few for a test. No shift at a vacancy or a hydride was checked.", "series": "XPS shifts: added H atoms in amorphous InGaZnO₄ (cooled at 3 K/ps)", "cell": {"name": "cell 3, site 72", "atoms_with_no_defect": "In24 Ga24 Zn24 O96", "side_Å": 12.85, "film's_density_g/cm³": 5.88}, "charge": "−1", "hydrogen_is": "H on metal", "atoms_within_4_Å_of_the_defect_or_described_below,_by_their_numbers_in_this_cell,_xyz_in_Å": "H 168: 0.00 0.00 0.00; Zn 69: -1.32 0.58 -0.96; In 15: 0.34 0.79 1.57; O 126: 0.01 -2.37 0.78; O 150: -0.91 -0.82 -2.23; O 100: 2.18 1.52 0.74; O 72: -0.54 2.30 -1.48; In 8: -0.11 -2.47 -1.33; O 89: -1.55 0.13 2.43; O 119: -2.68 1.17 0.23; O 143: 2.29 0.71 -1.98; O 155: 1.65 -0.36 2.82; Ga 31: 3.25 0.60 -0.40; O 108: -0.02 2.95 1.63; Zn 51: 1.02 2.07 -2.59; Ga 43: -0.37 3.58 -0.18; In 13: -1.64 -2.32 2.25; O 131: 3.59 -1.28 -0.29; In 2: 1.88 -3.19 0.99; O 122: 1.94 -3.21 -1.22", "about_this_form": ["This form came from a search for H on metal, which usually isn't the lowest at this charge: in r²SCAN a hydroxyl beside a metal–metal bond is often lower."], "atoms": [{"line": "O 1s of atom 126", "is": "the most changed O within 4 Å", "neighbours_(and_how_many_O_each_metal_has)": "In at 2.06 Å (5 O), In at 2.12 Å (5 O), In at 2.20 Å (6 O)", "from_the_defect_Å": 2.49, "in_the_perfect_film": "In at 2.16 Å (5 O), In at 2.18 Å (5 O), In at 2.34 Å (6 O), In at 2.40 Å (6 O)", "moved_from_there_Å": 0.63, "initial-state_shift_in_r²SCAN_eV": 0.1, "of_which_the_change_from_the_perfect_film_eV": -0.68, "shift_with_the_hole_eV": {"r²SCAN": -0.2, "LAK": -0.19, "HSE06": -0.17}}, {"line": "Zn 2p of atom 69", "is": "the nearest metal to an H on metal", "neighbours": "O at 1.90, 1.93 and 1.96 Å; H at 1.73 Å; nearest metal In at 3.04 Å", "from_the_defect_Å": 1.73, "in_the_perfect_film": "O at 1.88, 1.93, 2.10, 2.10 and 2.47 Å; nearest metal In at 3.06 Å", "moved_from_there_Å": 0.71, "initial-state_shift_in_r²SCAN_eV": 0.21, "of_which_the_change_from_the_perfect_film_eV": 0.36, "shift_with_the_hole_eV": {"r²SCAN": -0.07, "LAK": -0.15, "HSE06": -0.09}}], "other_atoms_within_4_Å": {"columns": "the atom (and its neighbours), its distance from the defect in Å, its initial-state shift in r²SCAN, and the change in that from the perfect film, in eV", "rows": ["In 15 (4 O and 1 H, was 6 O) 1.80 0.43 -0.11", "O 150 (InGaZn) 2.54 0.25 -0.05", "O 100 (InGaZn) 2.75 -0.30 -0.07", "O 72 (InGaZn2) 2.79 -0.20 -0.38", "In 8 (5 O) 2.81 0.37 -0.14", "O 89 (In2GaZn) 2.88 0.18 -0.13", "O 119 (InGaZn2) 2.93 -0.63 0.29", "O 143 (Ga2Zn) 3.11 0.27 0.10", "O 155 (InGa2) 3.29 0.42 0.36", "Ga 31 (4 O) 3.33 -0.20 0.08", "O 108 (InGa2, was InGa2Zn) 3.37 0.52 0.17", "Zn 51 (4 O) 3.47 -0.27 -0.25", "Ga 43 (4 O) 3.61 -0.13 -0.01", "In 13 (6 O) 3.62 0.11 -0.14", "O 131 (Ga3) 3.82 0.50 -0.02", "In 2 (5 O) 3.84 0.35 -0.20", "O 122 (In2GaZn) 3.95 0.76 0.07"]}, "initial-state_shifts_in_r²SCAN_of_the_cell's_96_O": {"mean_change_from_the_perfect_film_of_the_11_within_4_Å_eV": -0.03, "greatest_eV": {"here": 1.14, "at_the_same_sites_in_the_perfect_film": 1.07}, "number_over_+0.8_eV": {"here": 1, "at_the_same_sites_in_the_perfect_film": 1}}, "rough_addition_to_the_shifts_beside_the_defect_if_it_were_alone,_with_no_background_or_free_carriers,_as_a_point_charge_in_the_film's_calculated_static_permittivity_eV": -0.2, "mean_seconds_for_one_hole_on_16_vCPUs,_with_the_last_two_starting_from_r²SCAN's_orbitals": {"the start in PBEsol": 220, "r²SCAN": 392, "LAK": 502, "HSE06": 2786}, "run_times": ["r²SCAN ground state, with core levels and field gradients, in VASP, 2 runs (168 to 169 atoms): 763 to 847 s each on 16 vCPUs (AMD EPYC).", "single points with a core hole in r²SCAN, then LAK, then HSE06, in VASP, 2 runs (169 atoms): 3,659 to 4,145 s each on 16 vCPUs (AMD EPYC, Intel Xeon).", "LAK ground state, with core levels and field gradients, in VASP (169 atoms): 1,185 s on 16 vCPUs (AMD EPYC).", "HSE06 ground state, with core levels and field gradients, in VASP (169 atoms): 4,026 s on 16 vCPUs (AMD EPYC)."]}